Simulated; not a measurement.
{"formula": "CH3CeO7S", "space_group": "P4_1", "property": "relaxed structure and formation energy", "method": {"name": "r²SCAN+U (U = 1 eV on Ce)", "program": "dft", "known_error": "On oxides and halides of Ce and uranium in our tests, it missed measured formation enthalpies by 0.04 eV per atom on average."}, "notes": ["The hull is built from a list of measured and predicted phases of these elements, in the same method. Most of those were relaxed by a learned potential and then loosely by DFT, which in a few left the potential's cell as it was.", "The energies of the metals with a U, and of O₂, F₂ and Cl₂, each have a shift that is fitted to measured formation enthalpies.", "The formation energy leaves out zero-point energy, which matters with so much hydrogen.", "An organic compound can lie far above the hull and still keep, since its bonds change only over high barriers.", "The groups are judged by their atoms' distances, and leave out bonds to metals.", "A label such as H1 counts that element's sites, in the structure's order.", "Our list of phases has no other structure of this formula, so none was compared.", "The electrons with a U may settle in several states, and this is the lowest that a search found in this cell. The moment on Ce is the spin alone, without the orbital moment, which opposes the spin and is usually larger.", "In our tests on UO₂, CeO₂ and CeF₃, the gap in r²SCAN+U was about 1 to 3 eV too narrow (against the measured gaps in Chen and Kaltsoyannis, J. Phys. Chem. C 126, 11426, 2022; Lukens et al., Chemical Science, 2023; and Itoh et al., Journal of Luminescence, 2009).", "r²SCAN+U can choose the wrong magnetic order, or give one to a crystal that really has none."], "caution": "Some of these results are doubtful; see the notes after them.", "values": {"formation_energy_eV_per_atom": -1.861, "energy_above_hull_meV_per_atom": 42, "band_gap_eV": 2.03, "gap_is_direct": true, "least_direct_gap_eV": 2.03, "density_g_per_cm3": 3.46, "volume_Å3_per_atom": 11.05, "magnetic_order": "ferromagnetic", "kind_of_order_is_decided_in_this_method": false, "net_moment_μB_per_formula_unit": 1.0, "covalent_groups_of_non_metals_per_formula_unit": {"CHO2": 1, "H2O": 1, "SO4": 1}, "dimensions_of_bonding": 3, "is_polar": true, "nearest_neighbours_Å": {"H–O": 0.97, "H–C": 1.1, "C–O": 1.26, "S–O": 1.47, "Ce–O": 2.4}, "neighbours": {"Ce": "9 O at 2.40 to 2.81 Å [1 more O at 3.57 Å]", "H1": "1 C at 1.10 Å", "H2": "1 O at 0.97 Å, facing 1 O at 2.11 Å (O–H···O 143°)", "H3": "1 O at 0.98 Å, facing 1 O at 1.76 Å (O–H···O 174°)", "C": "1 H at 1.10 Å and 2 O at 1.26 and 1.27 Å (O–C–O 122°)", "S": "4 O (3 at 1.47 and 1 at 1.49 Å)", "O1 and O4": "1 C at 1.26 to 1.27 Å and 2 Ce at 2.57 to 2.81 Å", "O2, O3, O5 and O7": "1 S at 1.47 to 1.49 Å and 1 Ce at 2.40 to 2.53 Å", "O6": "2 H at 0.97 and 0.98 Å (106° apart) and 1 Ce at 2.51 Å"}, "shortest_distances_of_other_pairs_Å": {"Ce–C": 3.13}, "lowest_mixture_of_other_formulas": [{"formula": "Ce2(SO4)3·4H2O", "space_group": "P2_1/c", "share_of_atoms": 0.496, "formation_energy_eV_per_atom": -1.889}, {"formula": "Ce2(CO3)3", "space_group": "I2_13", "share_of_atoms": 0.299, "formation_energy_eV_per_atom": -2.525, "structure_is_by_analogy": true}, {"formula": "H2O", "space_group": "Cmc2_1", "share_of_atoms": 0.141, "formation_energy_eV_per_atom": -1.094, "structure_is_from": "the Materials Project"}, {"formula": "CO2", "space_group": "Pa-3", "share_of_atoms": 0.038, "formation_energy_eV_per_atom": -1.463, "structure_is_from": "the Materials Project"}, {"formula": "S", "share_of_atoms": 0.026}], "energy_above_that_mixture_meV_per_atom": 42}, "measured": ["Measured at an unlisted temperature: a = 6.995 Å and c = 11.774 Å (Ju et al., Inorganic Chemistry, 2012; COD 4331356). The relaxed volume is 0.3% smaller. In the measured cell, the relaxed fractional coordinates put every atom but H within 0.09 Å of its measured place, and every H within 0.31 Å. A measured place of H is often rough, above all where it was found with X-rays, which hardly see H and put it too near the atom that it is bonded to.", "Measured: volume 11.08 Å³/atom (293 K, diffraction).", "Measured: volume 11.09 Å³/atom (296 K, diffraction)."], "structure": {"cell": {"a": 6.985, "c": 11.774}, "sites": [["Ce", "4a", 0.1102, 0.3598, 0], ["H", "4a", 0.0103, 0.8438, 0.0417], ["H", "4a", 0.1744, 0.5956, 0.2265], ["H", "4a", 0.3747, 0.5378, 0.1812], ["C", "4a", 0.0967, 0.8501, 0.9641], ["S", "4a", 0.2498, 0.3865, 0.6913], ["O", "4a", 0.012, 0.8532, 0.6761], ["O", "4a", 0.1305, 0.4618, 0.5989], ["O", "4a", 0.1293, 0.3404, 0.7905], ["O", "4a", 0.1409, 0.6972, 0.9144], ["O", "4a", 0.211, 0.6545, 0.4011], ["O", "4a", 0.2429, 0.5628, 0.1575], ["O", "4a", 0.3939, 0.5345, 0.723]], "relaxed_in": "r²SCAN+U (U = 1 eV on Ce)", "before_relaxation": {"source": "a measured one from the Crystallography Open Database", "space_group": "P4_1", "cell": {"a": 6.995, "c": 11.774}, "sites": [["Ce", "4a", 0.1111, 0.362, 0], ["H", "4a", 0.033, 0.842, 0.031], ["H", "4a", 0.189, 0.578, 0.215], ["H", "4a", 0.368, 0.559, 0.159], ["C", "4a", 0.1017, 0.8546, 0.963], ["S", "4a", 0.2434, 0.3862, 0.6917], ["O", "4a", 0.0175, 0.8477, 0.6751], ["O", "4a", 0.1234, 0.452, 0.5983], ["O", "4a", 0.1245, 0.344, 0.7912], ["O", "4a", 0.145, 0.7034, 0.9146], ["O", "4a", 0.2124, 0.6589, 0.4055], ["O", "4a", 0.2487, 0.5657, 0.1563], ["O", "4a", 0.3835, 0.5372, 0.7202]]}}, "notes_on_the_results": {"notes": ["DFT reaches this structure both by itself and after a learned potential has taken the relaxation's first steps. No distortion of lower symmetry was looked for, except any that an order of spins or orbitals brings, so the crystal may be unstable against one.", "The lowest orders that were compared lie within 1 meV per magnetic atom of each other, so in this method the crystal would order only below about 10 K, if at all, unless other pairs of spins couple more strongly.", "Through its 9 O, Ce shares corners with 4 Ce and 4 S. Through its 4 O, S shares corners with 4 Ce. That count leaves out C.", "The formation energy is relative to Ce's fitted energy, H₂ molecules, graphite, orthorhombic S₈ and O₂'s fitted energy.", "The relaxed crystal is itself among the listed phases, one from the Materials Project, and the Materials Project or the COD lists a sample in its space group.", "The magnetic order is undecided, since the lowest states are too close to rank with confidence.", "Occupations of the f shells' natural orbitals, out of 1 for each spin, with U = 1 eV on Ce: Ce, majority 1.00, 0.02 × 2, 0.01 × 4 and minority 0.02, 0.01 × 6.", "The band gap is direct, at M. Both edges of the gap belong to the majority spin. The conduction bands are as low at X, to within 0.01 eV."]}, "run_times": {"relaxation_and_ground_state": ["The learned potential PET-MAD, first guess at the structure, which DFT may not use (52 atoms): 24 s on 4 vCPUs (AMD EPYC).", "r²SCAN+U single point, 18 runs (spin-polarised): from 29 s (52 atoms, 16 k-points, light settings) to 8.2 min (52 atoms, 64 k-points) on 16 vCPUs (AMD EPYC), summing to 36 min.", "r²SCAN+U single point, 3 runs (52 atoms, light settings): from 40 s (8 k-points, spin-polarised) to 2.1 min (18 k-points) on 4 vCPUs (AMD EPYC), summing to 3.6 min.", "r²SCAN+U search for the lowest filling of the orbitals, 3 runs (52 atoms, 8 k-points, spin-polarised, light settings): 1.9 to 8.1 min each on 4 vCPUs (AMD EPYC), summing to 15 min.", "r²SCAN+U relaxation, 2 runs (52 atoms, spin-polarised): 8.1 min (16 k-points, 11 steps) and 11 min (18 k-points, 14 steps) on 16 vCPUs (AMD EPYC).", "r²SCAN+U single point with band energies, 2 runs (52 atoms, 64 k-points, spin-polarised): 3.0 min (bands at 33 k-points) and 3.9 min (bands at 41 k-points) on 16 vCPUs (AMD EPYC).", "Together these used 18 vCPU-hours."]}}